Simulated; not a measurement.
{"formula": "ZrCuGe2", "space_group": "P4/nmm", "property": "phonon-limited electrical resistivity", "method": {"name": "Harmonic phonons and their coupling to the electrons by linear response in r²SCAN, without spin–orbit coupling, and then the Boltzmann equation, whose result our own script scales to the converged plasma energy", "program": "dft", "known_error": "In our tests it gave 0.35 to 1.6 times the measured resistivities of 37 compounds, and typically 0.85 times."}, "notes": ["The mesh of phonons stands for a supercell 11 Å wide. The electrons' smearing of 0.4 eV, with which the phonons were calculated, can hide a weak charge-density wave. For the sums over the Fermi surface, the phonons and their coupling were interpolated onto a much denser mesh.", "The resistivity that is given without an axis is the inverse of the conductivity's mean over directions, the mean free path is a mean too, and the plasma energy a root mean square.", "The mean free path isn't scaled to the converged plasma energy, and its convergence with the mesh for the Fermi surface wasn't checked. With an eighth of the points on the mesh for the Fermi surface, the resistivity comes out within 1%, and the wire's differs by under 1%. The full mesh's density of states is within 3% of the converged one. The phonons' own mesh wasn't refined. At q = (0.5, 0, 0), q = (0.5, 0, 0.5), q = (0.5, 0.5, 0) and q = (0.5, 0.5, 0.5) in the reciprocal axes of the cell that is given, where a distortion would double the primitive cell, the phonons are merely interpolated, so an instability there could be missed.", "In our tests on 20 superconductors, λ in r²SCAN was typically 1.5 times the value inferred from experiment."], "values": {"resistivity_300K_microohm_cm": 24, "resistivity_by_axis_300K_microohm_cm": {"a": 20, "c": 41}, "resistivity_rise_300K_percent_per_K": 0.37, "resistivity_77K_microohm_cm": 3.2, "resistivity_of_8nm_wire_along_best_of_three_axes_300K_microohm_cm": 36, "current_weighted_mean_free_path_300K_nm": 6.7, "drude_lifetime_300K_fs": 9.6, "electronic_thermal_conductivity_by_wiedemann_franz_300K_W_per_m_K": 31, "plasma_energy_eV": 4.6, "plasma_energy_by_axis_eV": {"a": 5.1, "c": 3.6}, "root_mean_square_fermi_speed_1e6_m_per_s": 0.58, "states_of_both_spins_at_fermi_level_per_eV_per_atom": 0.4, "electron_phonon_coupling_lambda": 0.44, "transport_electron_phonon_coupling": 0.45, "phonon_energy_below_which_half_of_the_transport_coupling_lies_meV": 20, "phonon_energy_below_which_half_of_the_resistivity_at_77K_lies_meV": 19}, "structure": {"origin_choice": 2, "cell": {"a": 3.788, "c": 9.2}, "sites": [["Zr", "2c", 0.25, 0.25, 0.2624], ["Cu", "2a", 0.75, 0.25, 0], ["Ge", "2b", 0.75, 0.25, 0.5], ["Ge", "2c", 0.25, 0.25, 0.8293]], "relaxed_in": "r²SCAN", "starting_structure": "a calculated one from the Materials Project"}, "ground_state": {"method": "r²SCAN", "program": "dft", "energy_above_hull_meV_per_atom": 0, "magnetic_order": "none"}, "notes_on_the_results": {"notes": ["In μΩ cm, the resistivity is 1207 times the transport coupling, λ_tr, over the square of the plasma energy in eV, times 0.95 for how fully 300 K excites the phonons, and times 0.98 for the rest: the current favours the states that scatter least, and the bands change within kT of the Fermi level. The rise with temperature and the value at 77 K are by Ziman's formula, which at 77 K lay 10 to 80% above the full Boltzmann equation in our tests.", "The wire is a square one along a, the best of three directions at right angles, whose walls scatter every electron diffusely. Wires in other directions may differ: in our two tests on cubic metals, they gave up to 7% more in NiAl, and about twice as much in ReO₃."]}, "run_times": {"this_property": ["r²SCAN single point, 2 runs (8 atoms): 6 s (72 k-points) and 10 s (648 k-points) on 4 vCPUs (AMD EPYC).", "r²SCAN relaxation (8 atoms, 294 k-points, 3 steps): 11 s on 4 vCPUs (AMD EPYC).", "r²SCAN DFPT electron–phonon coupling with its ground state, Boltzmann resistivity and Eliashberg equations (8 atoms, 486 k-points, 18-point q-mesh, 9,216-point fine k- and q-mesh): 17 min on 60 vCPUs (Intel Xeon).", "Together these used 17 vCPU-hours."]}}